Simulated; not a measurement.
{"title": "On β-ZrF₄(100), TiCl₄ hands one Cl to one Zr atom that has 2 already, and leaves with one of the surface's halogen atoms", "sort": "barrier of a ligand exchange", "process": "A model of a step in thermal atomic layer etching. Materials and reagents are varied systematically, so this pair needn't be a known or workable etch.", "equation": "F* + TiCl₄ → Cl* + TiFCl₃", "notation": "A star marks what is bound to the surface. Each gas is the one written molecule, though some would condense or form dimers, as those of Al and Ga do strongly.", "surface": "β-ZrF₄(100). The reacting atom is one of the top Zr atoms, chosen for its low coordination. Before any exchange it has 6 F as neighbours, of which 1 F is terminal. Only paths that hand the ligand to that atom were searched. It already carries 2 Cl in place of as many of the surface's F, in the lowest form that a search with the potential and DFT's relaxations found. A deeper search found a form 0.14 eV lower in r²SCAN+rVV10, from which no path was sought. That state may be metastable, since the learned potential met a form 0.31 eV below its own lowest, in which a ligand was no longer bonded to the reacting atom, and which DFT didn't calculate.", "series": [{"series": "On fluorides and fluorinated surfaces, TiCl₄ hands one Cl to a metal atom that has 2 already, and leaves with one of the surface's halogen atoms", "what_changes": "the surface", "here": "β-ZrF₄(100)"}, {"series": "On β-ZrF₄(100), a reagent hands one Cl to one Zr atom that has 2 already, and leaves with one of the surface's halogen atoms", "what_changes": "the reagent", "here": "TiCl₄"}, {"series": "On β-ZrF₄(100), TiCl₄ hands one Cl after another to one Zr atom", "what_changes": "the number that the atom has already", "here": 2}], "method": {"slab": "The slab was cut from the crystal, at r²SCAN+rVV10's lattice, as a stoichiometric and nonpolar one whose ending the learned potential PET-MAD chose. Both its sides were relaxed in r²SCAN+rVV10 before its lowest atoms were held. For this record DFT relaxed all but the 54 held atoms of the slab's 160 (Zr₃₂Cl₂F₁₂₆), in a periodic cell of 12.59 by 12.59 Å at 75° (1.54 nm²) that is 30 Å high.", "dft": "Plane-wave PAW DFT, with a cutoff of 570 eV (around which the plane waves fade out), the Γ point alone, Gaussian smearing of 0.02 eV and a dipole correction. Each gas is one molecule in a box, at the same cutoff. Structures were converged on r²SCAN+rVV10's own forces, to 0.03 eV/Å unless a doubt says otherwise, by our optimiser, in which a learned potential only chooses the next point. Each energy is then a single point with a search for lower electronic states, magnetic ones included. The values in HSE06-D3(BJ), rev-vdW-DF2, RPBE and ωB97M-V are such single points on r²SCAN+rVV10's structures, and not those methods' own minima or saddles. RPBE has no dispersion term, so can put a state that dispersion binds, as it does a large adsorbed molecule, far too high.", "search": "Paths were searched with the potential PET-MAD (PET-MAD-S 1.6, learned from r²SCAN without spin), with D3(BJ) added. From 64 choices of reacting atoms it relaxed 258 poses with the bonds half made, tried to climb from 39 of them to saddles, and drove the bonds from 52 other starts, and found 7 paths, repeats included. The choices were of these sorts: Ti goes to a bridging F of the same Zr atom; Ti goes to a terminal F that isn't bonded to that Zr atom; Ti goes to a bridging F that isn't bonded to that Zr atom. 7 of the lowest paths were then tried in the DFT run that was kept. Each saddle has a negative curvature in DFT, and was followed down on both sides. A lower path, or another reaction altogether, may exist. Any barrier between the gas and the path's start wasn't searched for in DFT. Where a path's products lie above its saddle, it was ranked mostly by their energy in the potential.", "zero_point_terms": "They are harmonic, from the vibrations of 8 atoms at and around the reacting bonds, with all the others held.", "warnings": "The optimiser's points go through the program's interface for dynamics, which can warn of a trajectory's energy whenever the search jumps to an unrelated structure. A real change of electronic state at a given structure shows against its single point, and is then listed as a doubt."}, "known_errors": ["This sort missed our check against the temperatures at which chlorosilanes begin to exchange Cl for F on fluoride powders, which tests only an order. Over 14 cases, the path's highest point over the free reagent in r²SCAN+rVV10 put 16 of 22 like pairs (73%) in the measured order, where the mark was 75% and chance gives 50%. No other reagent or sort of surface was tested. Si(CH₃)₄, which doesn't react, lay above SiCl₄ on 5 of the 5 fluorides that have both values, where the mark was 5 of 6. No single step's measured barrier was found.", "A search with twice the effort and another seed led DFT to a highest saddle or a product over 0.1 eV lower in 8 of 28 repeated cases (by up to 1.19 eV), and to another sort of outcome in 3. On bare oxides alone, it found a lower one in 4 of 7. A finer k-mesh changed 14 cases' energies by 0.003 eV on average (0.4% of their mean size), and by at most 0.01.", "Molecules and crystals passed our check of the changes between like cases, against measured or tabulated enthalpies, which include the vibrations that these energies lack. r²SCAN+rVV10's mean errors, with their shares of the enthalpies' mean size, were 0.17 eV (5%) for 19 sublimations of halides, 0.10 eV (9%) for 13 gaseous dimers and adducts, 0.31 eV (33%) for 9 gas reactions that each exchange two to four F for Cl (half of it from InF₃ alone) and 0.33 eV (35%) for 4 reactions that form gaseous acetylacetonates. In the first two groups its values mostly lie above the enthalpies. On r²SCAN+rVV10's structures the four shares were 4, 8, 50 and 52% in HSE06-D3(BJ); 11, 10, 39 and 46% in rev-vdW-DF2; 43, 42, 41 and 53% in RPBE; 4, 5, 35 and 24% in ωB97M-V.", "Energies are electronic ones, extrapolated to no smearing, with no zero-point, thermal or entropy terms and no spin–orbit coupling. They hold for this slab and coverage, and the slab's size wasn't varied for this case.", "No deeper bound state was searched for in this case."], "doubts": ["Some of these results are doubtful; see the notes after them."], "reacting_bonds": {"site_and_mechanism": "Ti goes to a terminal F that isn't bonded to that Zr atom", "bonds_to_form": ["Cl164–Zr25", "Ti161–F142"], "bonds_to_break": ["Ti161–Cl164"]}, "outcome": "Two saddles were found on the path. The step's largest rise is from intermediate 1 to the products apart.", "values": [{"quantity": "barrier", "definition": "The energy of saddle 1 less that of the adsorbed complex. It's the path's largest rise from a minimum to a later saddle. The path itself starts 0.35 eV above the latter, and no barrier between those two was calculated.", "eV": {"HSE06-D3(BJ)": 0.39, "rev-vdW-DF2": 0.39, "RPBE": 0.61, "ωB97M-V": 0.3}, "zero_point_term_to_add_eV": {"r²SCAN+rVV10": -0.01}}, {"quantity": "saddle's energy from the gas", "definition": "The energy of saddle 1 less that of the reactants apart. It's negative where the saddle lies below the gas's level.", "eV": {"r²SCAN+rVV10": -0.49, "HSE06-D3(BJ)": -0.38, "rev-vdW-DF2": -0.1, "RPBE": 1.4, "ωB97M-V": -0.54}, "agreement": "The slab's 4 methods with dispersion agree on the sign, and span 0.44 eV, or 90% of r²SCAN+rVV10's value. RPBE, without dispersion, has the opposite sign to r²SCAN+rVV10.", "zero_point_term_to_add_eV": {"r²SCAN+rVV10": 0.03}}, {"quantity": "reverse barrier, with further reactions", "definition": "The energy of saddle 1 less that of intermediate 1. It's the largest such rise on the way back from the path's end. It isn't that of the equation as written, since other bonds have changed too (in intermediate 1, Zr25–Cl160 parted).", "eV": {"r²SCAN+rVV10": 0.45, "HSE06-D3(BJ)": 0.63, "rev-vdW-DF2": 0.55, "RPBE": 0.91, "ωB97M-V": 0.39}, "agreement": "The slab's 4 methods with dispersion span 0.24 eV, or 53% of r²SCAN+rVV10's value.", "zero_point_term_to_add_eV": {"r²SCAN+rVV10": -0.01}}, {"quantity": "largest rise, with further reactions", "definition": "Each method's own largest rise from one state to a later one, between the reactants and the products, among the states that it calculated. In r²SCAN+rVV10 it's from intermediate 1 to the products apart. It isn't that of the equation as written, since other bonds have changed too (in the surface after the step, Zr25–Cl160 parted; in intermediate 1, Zr25–Cl160 parted).", "eV": {"r²SCAN+rVV10": 1.15, "HSE06-D3(BJ)": 1.15, "rev-vdW-DF2": 0.86, "RPBE": 1.4, "ωB97M-V": 1.15}, "agreement": "The slab's 4 methods with dispersion span 0.29 eV, or 25% of r²SCAN+rVV10's value.", "zero_point_term_to_add_eV": {"r²SCAN+rVV10": -0.03}}, {"quantity": "adsorption energy", "definition": "The energy of the adsorbed complex less that of the reactants apart. It's negative where the gas binds. That state is a chemically bound adduct, with Ti161–F143 formed. Only places near the reacting sites were searched.", "eV": {"HSE06-D3(BJ)": -0.77, "rev-vdW-DF2": -0.49, "RPBE": 0.8, "ωB97M-V": -0.83}, "zero_point_term_to_add_eV": {"r²SCAN+rVV10": 0.03}}, {"quantity": "reaction energy, with further reactions", "definition": "The energy of the products apart less that of the reactants apart. It's negative where the step releases energy. The surface after was relaxed from this path's end, and may not be in its lowest form. It isn't that of the equation as written, since other bonds have changed too (in the surface after the step, Zr25–Cl160 parted).", "eV": {"r²SCAN+rVV10": 0.21, "HSE06-D3(BJ)": 0.15, "rev-vdW-DF2": 0.2, "RPBE": 0.23, "ωB97M-V": 0.2}, "agreement": "The slab's 4 methods with dispersion agree on the sign, and span 0.06 eV, or 29% of r²SCAN+rVV10's value. RPBE, without dispersion, has the same sign as r²SCAN+rVV10.", "zero_point_term_to_add_eV": {"r²SCAN+rVV10": 0.0}}, {"quantity": "reaction energy before anything leaves, with further reactions", "definition": "The energy of the path's end less that of the reactants apart. It isn't that of the equation as written, since other bonds have changed too (in the path's end, Zr25–Cl160 parted).", "eV": {"r²SCAN+rVV10": -0.93, "HSE06-D3(BJ)": -0.91, "rev-vdW-DF2": -0.63, "RPBE": 0.53, "ωB97M-V": -0.95}, "agreement": "The slab's 4 methods with dispersion agree on the sign, and span 0.32 eV, or 34% of r²SCAN+rVV10's value. RPBE, without dispersion, has the opposite sign to r²SCAN+rVV10.", "zero_point_term_to_add_eV": {"r²SCAN+rVV10": 0.03}}, {"quantity": "desorption energy of what leaves, with further reactions", "definition": "The energy of the products apart less that of the path's end. It includes the surface's relaxation afterwards, and no barrier to it was searched for. It isn't that of the equation as written, since other bonds have changed too (in the surface after the step, Zr25–Cl160 parted; in the path's end, Zr25–Cl160 parted).", "eV": {"r²SCAN+rVV10": 1.14, "HSE06-D3(BJ)": 1.06, "rev-vdW-DF2": 0.83, "RPBE": -0.31, "ωB97M-V": 1.15}, "agreement": "The slab's 4 methods with dispersion agree on the sign, and span 0.32 eV, or 28% of r²SCAN+rVV10's value. RPBE, without dispersion, has the opposite sign to r²SCAN+rVV10.", "zero_point_term_to_add_eV": {"r²SCAN+rVV10": -0.03}}, {"quantity": "reaction energy once the surface has settled", "definition": "The same equation's energy, with the surface after in the lowest form that a separate search found for the ligand on that atom. It was relaxed by DFT, at a cutoff of 570 eV throughout, and no path to it was calculated. This record's doubts don't cover that form. It counts from the lower form of the starting surface, and not from the path's own.", "eV": {"r²SCAN+rVV10": 0.38, "rev-vdW-DF2": 0.38, "RPBE": 0.54, "HSE06-D3(BJ)": 0.34, "ωB97M-V": 0.35}, "agreement": "The slab's 4 methods with dispersion agree on the sign, and span 0.04 eV, or 11% of r²SCAN+rVV10's value. RPBE, without dispersion, has the same sign as r²SCAN+rVV10."}], "notes": ["The bond Ti161–F142 is already made at the path's start, so the reagent is chemically bound there, and any barrier to that bond's forming is unknown.", "The first search's path had its top at -0.49 eV from the reactants apart in r²SCAN+rVV10, and a saddle at which none of the step's bonds was clearly changing. So the search was repeated from another seed. That gave no path, so this record gives the first."], "states": {"about": "All of these are r²SCAN+rVV10's, unless a key names another method. An atom's number is its place in the cell, and a bonded neighbour is any atom within about 1.3 times the sum of the covalent radii, which at a saddle can be a mere contact. Energies count from the surface before the step, with any arriving gas far away. An imaginary wavenumber is from DFT's curvature along a direction that the optimiser's model gave, so its size is a lower limit. A slab's gap and edges are those of the whole thin slab at its k-points, surface states and underside included, so they aren't the material's own. Where a molecule has no bound empty level, its LUMO is a state of its box. The dipole is the whole cell's, and is positive where its positive end is on top.", "in_order": [{"state": "the surface before the step", "is": "a minimum", "bonded_neighbours_Å": {"Zr25": "F110 2.08, F119 2.08, F116 2.11, F124 2.14, F133 2.18, Cl159 2.32, Cl160 2.64", "F142": "Zr21 1.91"}, "bader_charges_e": {"Zr25": 2.75, "F142": -0.69}, "gap_eV": {"r²SCAN+rVV10": 3.83, "HSE06-D3(BJ)": 4.86}, "band_edges_from_the_vacuum_eV": {"r²SCAN+rVV10": {"highest_filled": -9.08, "lowest_empty": -5.25}, "HSE06-D3(BJ)": {"highest_filled": -9.76, "lowest_empty": -4.9}}, "dipole_e_Å": 0.02}, {"state": "the arriving gas", "is": "a molecule of TiCl₄", "lengths_Å": {"Ti161–Cl164": 2.17}, "bonded_neighbours_Å": {"Ti161": "Cl162 2.17, Cl165 2.17, Cl164 2.17, Cl163 2.17", "Cl164": "Ti161 2.17"}, "bader_charges_e": {"Ti161": 2.03, "Cl164": -0.51}, "homo_lumo_gap_eV": {"r²SCAN+rVV10": 4.07, "HSE06-D3(BJ)": 5.11}}, {"state": "the adsorbed complex", "is": "a minimum off the path, the lowest that was found with the gas whole, which may lie at another site", "lengths_Å": {"Ti161–Cl164": 2.38, "Ti161–F143": 2.02, "Cl164–Zr24": 2.66}, "bonded_neighbours_Å": {"Zr24": "F118 2.07, F123 2.08, F143 2.08, F133 2.09, F132 2.10, F117 2.17, Cl160 2.62, Cl164 2.66", "F143": "Ti161 2.02, Zr24 2.08", "Ti161": "F143 2.02, Cl162 2.16, Cl165 2.18, Cl163 2.28, Cl164 2.38", "Cl164": "Ti161 2.38, Zr24 2.66"}, "bader_charges_e": {"Zr24": 2.83, "F143": -0.72, "Ti161": 2.11, "Cl164": -0.57, "sum over the atoms from the gas": 0.12}, "gap_eV": {"r²SCAN+rVV10": 3.28, "HSE06-D3(BJ)": 4.37}, "dipole_e_Å": 0.42, "other_bonds_since_the_reactants": "Zr24–Cl164, Zr30–Cl163 and F143–Ti161 formed"}, {"state": "the path's start", "is": "a minimum", "energy_eV": -0.5, "lengths_Å": {"Cl164–Zr25": 3.8, "Ti161–F142": 2.13, "Ti161–Cl164": 2.46}, "other_bonds_since_the_reactants": "Zr26–Cl164 and F145–Ti161 formed"}, {"state": "saddle 1", "is": "a saddle", "energy_eV": -0.49, "lengths_Å": {"Cl164–Zr25": 3.64, "Ti161–F142": 2.12, "Ti161–Cl164": 2.47}, "angles_deg": {"Ti161–Cl164–Zr25": 116, "Cl164–Ti161–F142": 76}, "imaginary_wavenumber_per_cm": 49, "bonded_neighbours_Å": {"Zr25": "F119 2.04, F116 2.08, F133 2.10, F110 2.10, F124 2.12, Cl159 2.31, Cl160 3.03", "F142": "Zr21 2.01, Ti161 2.12", "Ti161": "F142 2.12, F145 2.21, Cl165 2.17, Cl162 2.18, Cl163 2.22, Cl164 2.47", "Cl164": "Ti161 2.47, Zr26 2.83"}, "bader_charges_e": {"Zr25": 2.77, "F142": -0.75, "Ti161": 2.14, "Cl164": -0.65}, "gap_eV": {"r²SCAN+rVV10": 3.08, "HSE06-D3(BJ)": 4.04}, "dipole_e_Å": -0.04, "other_bonds_since_the_reactants": "Zr26–Cl164 and F145–Ti161 formed"}, {"state": "intermediate 1", "is": "a minimum", "energy_eV": -0.95, "lengths_Å": {"Cl164–Zr25": 2.55, "Ti161–F142": 1.96, "Ti161–Cl164": 2.61}, "bonded_neighbours_Å": {"Zr25": "F119 2.07, F116 2.08, F133 2.09, F110 2.11, F124 2.18, Cl159 2.35, Cl164 2.55", "F142": "Ti161 1.96, Zr21 2.12", "Ti161": "F142 1.96, Cl165 2.16, Cl162 2.17, Cl163 2.19, Cl164 2.61", "Cl164": "Zr25 2.55, Ti161 2.61"}, "bader_charges_e": {"Zr25": 2.75, "F142": -0.74, "Ti161": 2.1, "Cl164": -0.65}, "gap_eV": {"r²SCAN+rVV10": 3.22, "HSE06-D3(BJ)": 4.28}, "dipole_e_Å": 0.14, "other_bonds_since_the_reactants": "Zr25–Cl160 parted"}, {"state": "saddle 2", "is": "a saddle", "energy_eV": -0.83, "lengths_Å": {"Cl164–Zr25": 2.36, "Ti161–F142": 1.87, "Ti161–Cl164": 3.68}, "angles_deg": {"Ti161–Cl164–Zr25": 115, "Cl164–Ti161–F142": 74}, "imaginary_wavenumber_per_cm": 26, "bonded_neighbours_Å": {"Zr25": "F133 2.10, F116 2.11, F119 2.15, F110 2.16, F124 2.18, Cl164 2.36, Cl159 2.41", "F142": "Ti161 1.87, Zr21 2.26", "Ti161": "F142 1.87, Cl163 2.15, Cl165 2.15, Cl162 2.15", "Cl164": "Zr25 2.36"}, "bader_charges_e": {"Zr25": 2.73, "F142": -0.72, "Ti161": 2.11, "Cl164": -0.6}, "gap_eV": {"r²SCAN+rVV10": 2.83, "HSE06-D3(BJ)": 3.92}, "dipole_e_Å": 0.35, "other_bonds_since_the_reactants": "Zr25–Cl160 parted"}, {"state": "the path's end", "is": "a minimum", "energy_eV": -0.93, "lengths_Å": {"Cl164–Zr25": 2.34, "Ti161–F142": 1.96, "Ti161–Cl164": 4.19}, "bonded_neighbours_Å": {"Zr25": "F133 2.10, F116 2.14, F110 2.16, F124 2.17, F119 2.17, Cl164 2.34, Cl159 2.42", "F142": "Ti161 1.96, Zr21 2.18", "Ti161": "F142 1.96, F145 2.14, Cl162 2.16, Cl163 2.16, Cl165 2.18", "Cl164": "Zr25 2.34"}, "bader_charges_e": {"Zr25": 2.72, "F142": -0.74, "Ti161": 2.14, "Cl164": -0.58}, "gap_eV": {"r²SCAN+rVV10": 3.0, "HSE06-D3(BJ)": 4.09}, "dipole_e_Å": 0.14, "other_bonds_since_the_reactants": "F145–Ti161 formed, and Zr25–Cl160 parted"}, {"state": "the surface after the step", "is": "a minimum", "lengths_Å": {"Cl164–Zr25": 2.33}, "bonded_neighbours_Å": {"Zr25": "F133 2.08, F124 2.14, F119 2.16, F116 2.16, F110 2.31, Cl164 2.33, Cl159 2.40", "Cl164": "Zr25 2.33"}, "bader_charges_e": {"Zr25": 2.71, "Cl164": -0.56}, "gap_eV": {"r²SCAN+rVV10": 3.39, "HSE06-D3(BJ)": 4.4}, "band_edges_from_the_vacuum_eV": {"r²SCAN+rVV10": {"highest_filled": -8.66, "lowest_empty": -5.27}, "HSE06-D3(BJ)": {"highest_filled": -9.32, "lowest_empty": -4.92}}, "dipole_e_Å": 0.0, "other_bonds_since_the_reactants": "Zr25–Cl160 parted"}, {"state": "the leaving gas", "is": "a molecule of TiCl₃F", "lengths_Å": {"Ti161–F142": 1.74}, "bonded_neighbours_Å": {"F142": "Ti161 1.74", "Ti161": "F142 1.74, Cl162 2.18, Cl163 2.18, Cl165 2.18"}, "bader_charges_e": {"F142": -0.59, "Ti161": 2.13}, "homo_lumo_gap_eV": {"r²SCAN+rVV10": 4.17, "HSE06-D3(BJ)": 5.21}}]}, "structures": {"about": "Positions in Å of the reacting groups and the atoms that hold them, with the vacuum along +z. The minima and saddles are r²SCAN+rVV10's. The slab is periodic in its plane, so two bonded atoms may be printed a cell apart.", "the path's start": "Zr21 18.58 9.62 17.95; Zr25 15.15 12.02 17.88; Zr26 12.47 7.27 17.21; F110 16.99 11.06 18.24; F116 15.93 12.89 16.13; F119 13.28 11.42 17.23; F124 15.32 10.42 16.45; F133 13.76 13.66 17.76; F142 17.22 8.45 18.87; F145 16.15 5.83 18.82; Cl159 14.56 11.75 20.10; Cl160 16.29 14.37 18.63; Ti161 16.07 7.41 20.34; Cl162 14.60 6.15 21.35; Cl163 17.99 6.48 20.97; Cl164 14.37 8.43 18.87; Cl165 16.12 9.14 21.66", "saddle 1": "Zr21 18.58 9.63 17.95; Zr25 15.12 11.97 17.85; Zr26 12.46 7.26 17.20; F110 16.98 11.05 18.23; F116 16.04 12.93 16.25; F119 13.26 11.35 17.31; F124 15.30 10.46 16.38; F133 13.85 13.62 17.61; F142 17.25 8.49 18.93; F145 16.17 5.89 18.80; Cl159 14.63 11.88 20.11; Cl160 16.22 14.67 18.71; Ti161 16.03 7.46 20.34; Cl162 14.51 6.20 21.26; Cl163 17.91 6.51 21.05; Cl164 14.42 8.53 18.80; Cl165 16.03 9.16 21.70", "saddle 2": "Zr21 18.64 9.60 17.94; Zr25 15.24 11.95 17.93; Zr26 12.37 7.20 17.05; F110 17.01 10.76 18.19; F116 15.95 12.82 16.14; F119 13.29 11.66 17.09; F124 15.32 10.36 16.45; F133 14.11 13.71 18.14; F142 17.13 8.33 19.02; F145 16.19 5.58 18.90; Cl159 16.80 13.41 19.06; Cl160 14.83 16.26 19.94; Ti161 16.52 7.82 20.72; Cl162 14.45 7.26 20.90; Cl163 17.76 6.30 21.59; Cl164 14.39 10.65 19.71; Cl165 16.87 9.55 21.95", "the path's end": "Zr21 18.64 9.55 17.96; Zr25 15.27 11.94 17.96; Zr26 12.37 7.19 17.04; F110 16.98 10.66 18.29; F116 15.96 12.82 16.13; F119 13.28 11.65 17.13; F124 15.32 10.37 16.48; F133 14.15 13.72 18.13; F142 17.22 8.13 18.82; F145 16.22 5.78 18.92; Cl159 16.90 13.42 18.97; Cl160 14.89 16.25 19.92; Ti161 16.47 7.30 20.42; Cl162 14.33 7.33 20.70; Cl163 17.31 5.74 21.66; Cl164 14.38 10.88 19.85; Cl165 17.08 9.04 21.58"}, "notes_on_the_results": {"doubts": ["By intermediate 1, Zr25–Cl160 parted too. The equation doesn't show that, and the energies include it.", "At saddle 1 none of the step's own bonds is clearly forming or breaking: each is either well beyond a bond's length or little changed by the unstable mode, in which Cl160 moves most. So it's either a very loose saddle or that of another motion on the way, such as a group's turning. Values that rest on it are this path's, and a better path may lie lower.", "In the adsorbed complex, from which the barrier counts, the gas is bonded to Zr24, Zr30 and F143 and not to the reacting site. In r²SCAN+rVV10 0.35 eV of that value is its move from there to the path's start."]}, "run_times": ["search for low forms with the learned potential PET-MAD and D3(BJ), 6 runs (155 to 160 atoms): 1,837 to 5,049 s each on 16 vCPUs (AMD EPYC, Intel Xeon).", "r²SCAN+rVV10 relaxation, with the learned potential PET-MAD choosing the steps, 20 runs (160 to 165 atoms): 53 to 300 s each on 16 vCPUs (AMD EPYC, AMD EPYC 9755, Intel Xeon, Intel Xeon 6975P-C).", "r²SCAN+rVV10 single point, with a search for lower electronic states, 25 runs (160 to 165 atoms): 111 to 278 s each on 16 vCPUs (AMD EPYC, AMD EPYC 9755, Intel Xeon 6975P-C).", "search for a molecule's low forms with the learned potential OrbMol-v2, 2 runs (5 atoms): 14 to 16 s each on 8 vCPUs (AMD EPYC).", "search for the step's paths with the learned potential PET-MAD and D3(BJ), 2 runs (165 atoms): 16,419 to 29,371 s each on 16 vCPUs (AMD EPYC, Intel Xeon).", "r²SCAN+rVV10 relaxation of a molecule in the DFT code, with the learned potential PET-MAD choosing the steps, 4 runs (5 atoms): 20 to 25 s each on 8 vCPUs (AMD EPYC, AMD EPYC 9755).", "r²SCAN+rVV10 single point of a molecule in the DFT code, with a search for lower electronic states, 6 runs (5 atoms): 30 to 47 s each on 8 vCPUs (AMD EPYC, AMD EPYC 9755).", "r²SCAN+rVV10 search for saddles and their ends in the DFT code, with the learned potential PET-MAD choosing the steps, 4 runs (165 atoms): 1,598 to 25,074 s each on 16 vCPUs (AMD EPYC, Intel Xeon, Intel Xeon 6975P-C).", "rev-vdW-DF2 single point of a molecule in the DFT code, with a search for lower electronic states, 4 runs (5 atoms): 15 to 27 s each on 8 vCPUs (AMD EPYC).", "RPBE single point of a molecule in the DFT code, with a search for lower electronic states, 4 runs (5 atoms): 8 to 14 s each on 8 vCPUs (AMD EPYC).", "HSE06-D3(BJ) single point of a molecule in the DFT code, with a search for lower electronic states, 2 runs (5 atoms): 21 to 23 s each on 8 vCPUs (AMD EPYC).", "ωB97M-V single point of a molecule in the DFT code, with a search for lower electronic states, 2 runs (5 atoms): 53 to 58 s each on 8 vCPUs (AMD EPYC).", "rev-vdW-DF2 single point, with a search for lower electronic states, 6 runs (160 to 165 atoms): 52 to 189 s each on 16 vCPUs (AMD EPYC, AMD EPYC 9755, Intel Xeon, Intel Xeon 6975P-C).", "RPBE single point, with a search for lower electronic states, 6 runs (160 to 165 atoms): 42 to 127 s each on 16 vCPUs (AMD EPYC, AMD EPYC 9755, Intel Xeon 6975P-C, Intel Xeon Platinum 8488C).", "HSE06-D3(BJ) single point, with a search for lower electronic states, 3 runs (160 to 165 atoms): 21 to 26 s each on one H100.", "ωB97M-V single point, with a search for lower electronic states, 3 runs (160 to 165 atoms): 61 to 65 s each on one H100.", "rev-vdW-DF2 single points on 6 structures in the DFT code, with a search for lower electronic states (165 atoms): 802 s on 16 vCPUs (AMD EPYC 9755).", "RPBE single points on 6 structures in the DFT code, with a search for lower electronic states (165 atoms): 322 s on 16 vCPUs (AMD EPYC).", "HSE06-D3(BJ) single points on 6 structures in the DFT code, with a search for lower electronic states (165 atoms): 129 s on one H100.", "ωB97M-V single points on 6 structures in the DFT code, with a search for lower electronic states (165 atoms): 354 s on one H100.", "r²SCAN+rVV10 force constants by finite differences in the DFT code, 10 runs (160 to 165 atoms): 309 to 1,663 s each on 16 vCPUs (AMD EPYC 9755, Intel Xeon, Intel Xeon 6975P-C).", "r²SCAN+rVV10 force constants by finite differences in the DFT code, 2 runs (5 atoms): 84 to 97 s each on 8 vCPUs (AMD EPYC).", "search for the lowest product with the learned potential PET-MAD and D3(BJ) (165 atoms): 478 s on 16 vCPUs (Intel Xeon).", "search for low forms with the learned potential PET-MAD and D3(BJ), 2 runs (155 to 160 atoms): 2,904 to 3,748 s each on 32 vCPUs (AMD EPYC).", "HSE06-D3(BJ) single point, with a search for lower electronic states (160 atoms): 23 s on one H200.", "ωB97M-V single point, with a search for lower electronic states (160 atoms): 59 s on one H200.", "HSE06-D3(BJ) single point, with a search for lower electronic states, 2 runs (160 atoms): 834 to 1,696 s each on 16 vCPUs (AMD EPYC, AMD EPYC 9755).", "ωB97M-V single point, with a search for lower electronic states, 2 runs (160 atoms): 2,999 to 3,132 s each on 16 vCPUs (AMD EPYC).", "r²SCAN+rVV10 relaxation of a molecule in the DFT code, with the learned potential OrbMol-v2 choosing the steps, 2 runs (5 atoms): 15 to 17 s each on 16 vCPUs (AMD EPYC).", "HSE06-D3(BJ) single point of a molecule in the DFT code, with a search for lower electronic states (5 atoms): 10 s on one H100.", "ωB97M-V single point of a molecule in the DFT code, with a search for lower electronic states, 2 runs (5 atoms): 13 to 16 s each on one H200.", "HSE06-D3(BJ) single point of a molecule in the DFT code, with a search for lower electronic states (5 atoms): 14 s on one H200."]}